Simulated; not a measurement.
{"formula": "Sr2ZnSbP", "space_group": "P2_1/m", "property": "point defect", "of": {"defect": "Sb vacancy"}, "method": {"name": "HSE06 supercell at one k-point, with the atoms held where r²SCAN+rVV10 left them after a search in PBEsol, and corrected for its size", "program": "VASP 6.6.1, with our DFT code for the band gap and the permittivities, and pydefect 0.10.1 for the correction", "known_error": "Seven anion vacancies' levels were 0.5 eV from measured ones on average."}, "notes": ["Charges from +3 to +1 were calculated, in a supercell of 50 atoms whose images lie 11.1 Å apart. There, at one mean-value k-point, away from Γ, VASP relaxed seven defect structures with PBEsol, and then, with r²SCAN+rVV10, the best at each charge that the defect held. A relaxation stops, often at its first step in the second functional, once it is predicted to gain under 4 meV more in the first or 8 meV in the second, and that gain is counted. One that runs out of steps may have up to 50 meV left. The size correction (after Kumagai and Oba) uses a static permittivity of 12.8 to 18.1 by axis.", "A shallow level's depth isn't the hybrid's own, since the model takes its mass and permittivity from the study in r²SCAN.", "The remaining notes are on the crystal's structure and ground state.", "Without spin–orbit coupling, a narrow gap in r²SCAN+rVV10 of a compound of Sb, Te, Hg or Tl can be too wide as well as too narrow."], "caution": "Some of these results are doubtful; see the notes after them.", "values": {"host_band_gap_eV": 0.99, "stable_charges": [2, 1, 0], "further_charges_may_be_stable": true, "transition_levels": [{"charges": "+2/+1", "above_valence_band_eV": 0.01, "below_conduction_band_eV": 0.98}, {"charges": "+1/0", "above_valence_band_eV": 0.96, "below_conduction_band_eV": 0.03, "kind": "shallow donor"}]}, "structure": {"cell": {"a": 7.528, "b": 4.423, "c": 9.309, "beta": 106.76}, "sites": [["Sr", "2e", 0.1894, 0.25, 0.3951], ["Sr", "2e", 0.2263, 0.25, 0.9698], ["Zn", "2e", 0.5143, 0.25, 0.7379], ["Sb", "2e", 0.6901, 0.25, 0.3018], ["P", "2e", 0.8259, 0.25, 0.8234]], "relaxed_in": "r²SCAN+rVV10", "starting_structure": "a calculated one from the Alexandria database"}, "ground_state": {"method": "r²SCAN+rVV10", "program": "our DFT code", "energy_above_hull_meV_per_atom": 9, "magnetic_order": "none"}, "notes_on_the_results": {"notes": ["VASP then ran HSE06 on three of the defect's structures and on the perfect cell, with the atoms held. Those are the states that were stable in r²SCAN or might become so, and the hybrid hasn't tested any other charge. The valence-band top is the perfect cell's highest level, moved by r²SCAN's step from its k-point to the true top, and the gap of 1.0 eV is HSE06's by our DFT code. These values leave out spin–orbit coupling, which narrows the ground state's gap by 0.03 eV.", "As the Fermi level rises through the gap, the defect's charge goes from +2 to +1, then 0. (+2/+1) lies 0.01 eV above the valence-band top and 0.98 eV below the conduction-band bottom. (+1/0) is shallow: no supercell had that charge, and a hydrogen-like model with a calculated band mass of 0.63 free-electron masses binds it by roughly 0.034 eV. No negative state was found to be stable in the gap.", "Counting from the valence-band top, the study from r²SCAN+rVV10's energies, in the same gap, has (+1/0) shallow, about 0.034 eV from the conduction-band bottom by a hydrogen-like model.", "At a charge of +2, with one unpaired electron and 47% of the atoms' spin on two Zn, two P and one Sb, its 2 nearest Zn (at first 2.66 Å away) move about 0.3 Å outwards. At a charge of +1, its 2 nearest Zn (at first 2.66 Å away) move about 0.05 Å inwards.", "No run was made at a charge of 0, so a deeper state there isn't ruled out. No run was made at a negative charge, since the search stops where PBEsol shows no level of the defect's own for more electrons, so such a state isn't ruled out. That near the valence-band top, and at so high a charge, (+2/+1) may not lie in the gap at all, given the error of the correction for the cell's size.", "The study in r²SCAN has these doubts, which the hybrid hasn't tested. With the Fermi level at the conduction-band bottom, P on Sb's site and a distant vacancy of P together cost 0.8 eV less, so there this vacancy may turn into such a pair."]}, "run_times": {"this_property": ["Our DFT code, r²SCAN single point, 2 runs (10 atoms): 16 s (36 k-points) and 20 s (140 k-points) on 4 vCPUs (AMD EPYC).", "Our DFT code, r²SCAN single point with band energies (10 atoms, 72 k-points, bands at 134 k-points): 14 s on 16 vCPUs (AMD EPYC).", "Our DFT code, r²SCAN single point with band energies, 2 runs (10 atoms, 72 k-points): 12 s (bands at 16 k-points) and 14 s (bands at 15 k-points) on 4 vCPUs (AMD EPYC).", "Our DFT code, HSE06 single point with band energies (10 atoms, 48 k-points, bands at 1 k-point): 1.7 min on 16 vCPUs (Intel Xeon).", "Our DFT code, r²SCAN single point with band energies (10 atoms, 72 k-points, bands at 4 k-points): 16 s on 4 vCPUs (Intel Xeon).", "Our DFT code, r²SCAN DFPT Γ-point phonons, permittivity and Born charges with their ground state (10 atoms, 72 k-points, 216-point k-mesh for the density and further k-points of its own for the field's response): 2.6 min on 16 vCPUs (Intel Xeon).", "pydefect, finite-size charge corrections, 13 runs: 1 to 3 s each on 4 vCPUs, summing to 24 s.", "Its runs, timed or not, include those on the perfect crystal, and the semilocal search for the defect's structures."]}}